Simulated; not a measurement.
{"formula": "Ti2MnIr", "space_group": "Fm-3m", "property": "Mössbauer parameters", "of": {"nucleus": "193Ir"}, "method": {"name": "r²SCAN", "program": "dft", "known_error": "In our tests its isomer shifts missed 7 measured ones by 0.12 mm/s on average, of a range of 2.5, but none was in an alloy."}, "notes": ["The parameters are for atoms at rest. They are calculated with harder PAW data than usual. Velocities are for the γ ray of 73 keV.", "The isomer shift is against Ir metal, from the density at the nucleus by a straight line that is fitted to the measured shifts of 7 sites. So few sites make the known error itself unsure, and five of them are complex ions, which we calculated in salts of our own choice.", "The values leave out spin–orbit coupling."], "values": {"sites": {"Ir": {"isomer_shift_mm_per_s": 2.12, "quadrupole_splitting_mm_per_s": 0}}}, "structure": {"cell": {"a": 6.063}, "sites": [["Ti", "8c", 0.25, 0.25, 0.25], ["Mn", "4a", 0, 0, 0], ["Ir", "4b", 0.5, 0.5, 0.5]], "relaxed_in": "r²SCAN", "starting_structure": "a calculated one from the Open Quantum Materials Database"}, "ground_state": {"method": "r²SCAN", "program": "dft", "energy_above_hull_meV_per_atom": 0, "magnetic_order": "none"}, "notes_on_the_results": {"notes": ["By Löwdin's projections, Ir's d orbitals hold 7.93 electrons. These counts move charge from anions to cations, so they compare only between sites with like neighbours, and to about 0.03 electron.", "The remaining notes are on the crystal's structure and ground state.", "Spin–orbit coupling takes the ground state's density of states at the Fermi level from 0.20 to 0.15 per eV per atom."]}, "run_times": {"this_property": ["r²SCAN single point with electric field gradients, 2 runs (4 atoms, 800 eV cutoff): 33 s (19×19×19 k-mesh) and 69 s (26×26×26 k-mesh) on 4 vCPUs (AMD EPYC).", "r²SCAN single point (4 atoms, 16×16×16 k-mesh): 11 s on 4 vCPUs (AMD EPYC).", "Together these used 7.5 vCPU-minutes."]}}